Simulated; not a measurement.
{"formula": "Co2Ge3S3", "space_group": "R-3", "property": "point defect", "of": {"defect": "F on S's site", "site": ["S", "18f", 0.0189, 0.8381, 0.8345]}, "method": {"name": "r²SCAN supercell at one k-point, searched from several starting structures in PBEsol, corrected for its size, and set against HSE06's band edges", "program": "VASP 6.6.1, with our DFT code for the band edges and the permittivity, and pydefect 0.10.1 for the correction", "known_error": "Twenty donors' levels were 0.15 eV from measured ones on average, but the seven deeper than 0.1 eV were 0.4 off and the worst 1.4; formation energies were 0.5 eV off for Schottky and Frenkel pairs, nearly all in halides, and a like calculation of neutral oxygen vacancies was 0.8 eV off."}, "notes": ["F₂ is taken as no richer than at 1000 K and 1 bar, and all else is at 0 K."], "caution": "Some of these results are doubtful; see the notes after them.", "structure": {"cell": {"a": 11.304, "c": 13.877}, "sites": [["Co", "6c", 0, 0, 0.2447], ["Co", "18f", 0.0004, 0.4981, 0.7563], ["Ge", "18f", 0.0109, 0.8376, 0.3396], ["Ge", "18f", 0.0602, 0.4557, 0.6057], ["S", "18f", 0.0189, 0.8381, 0.8345], ["S", "18f", 0.0538, 0.4529, 0.1002]], "relaxed_in": "r²SCAN", "starting_structure": "a calculated one from the Materials Project"}, "values": {"host_band_gap_eV": 1.19, "stable_charges": [1, 0, -1], "further_charges_may_be_stable": true, "transition_levels": [{"charges": "+1/0", "above_valence_band_eV": 0.9, "below_conduction_band_eV": 0.29}, {"charges": "0/-1", "above_valence_band_eV": 1.03, "below_conduction_band_eV": 0.16}], "formation_energy_with_fermi_level_at_valence_band_top_eV": {"+1": 1.17, "0": 2.07, "-1": 3.1, "-3": 5.97}, "formation_energy_with_fermi_level_in_mid_gap_eV": 1.76, "growth_for_these_energies": {"favours_the_defect": "most", "chemical_potentials_from_elements_at_0_K_eV": {"F": -3.32, "S": -0.97}, "in_equilibrium_with": ["elemental Ge", "solid CoGe (structure by analogy)", "solid CoGeF₆ (structure by analogy)"]}, "unpaired_electrons": {"+1": 0, "0": 1, "-1": null}}, "ground_state": {"method": "r²SCAN", "program": "our DFT code", "energy_above_hull_meV_per_atom": 0, "magnetic_order": "none"}, "notes_on_the_results": {"notes": ["Charges from +1 to −3 were calculated, in a supercell of 64 atoms whose images lie 11.3 Å apart. There, at one mean-value k-point, away from Γ, VASP relaxed 21 defect structures with PBEsol, and then, with r²SCAN, the best at each charge that the defect held. A relaxation stops, often at its first step in the second functional, once it is predicted to gain under 4 meV more in the first or 8 meV in the second, and that gain is counted. One that runs out of steps may have up to 50 meV left. The size correction (after Kumagai and Oba) uses a static permittivity of 22. Of two sites it is on the one that is lowest at a charge of +1, by 0.02 eV in PBEsol. Its other charges were started only there, and on another site its levels may differ.", "Aligned by the mean electrostatic potential, HSE06's valence-band top lies 0.14 eV below r²SCAN's, and its conduction-band bottom 0.33 eV above r²SCAN's, whose gap is 0.72 eV with the supercell's settings. Unless it is said below, a deep level stays put while those edges move, so its depth changes by that edge's shift.", "At a charge of 0 and −1 the electron has a wide orbital made of the band's own states, so that electron's energy is counted from the conduction-band bottom, and moves with it from r²SCAN to HSE06.", "At a charge of +1, it has 1 Ge at 2.00 Å and 2 Co at 2.27 to 2.42 Å, where S had 2 Co at 2.24 to 2.27 Å and 2 Ge at 2.37 to 2.56 Å (of which 1 Ge is now 3.21 Å away), and lies 0.4 Å off the site. At a charge of 0, with one unpaired electron and 50% of the atoms' spin on three Co, it has 1 Ge at 1.99 Å and 2 Co at 2.26 to 2.43 Å, where S had 2 Co at 2.24 to 2.27 Å and 2 Ge at 2.37 to 2.56 Å (of which 1 Ge is now 3.24 Å away), and lies 0.5 Å off the site. At a charge of −1, with two unpaired electrons and 54% of the atoms' spin on two Co, it has 1 Ge at 1.93 Å and 1 Co at 2.32 Å, where S had 2 Co at 2.24 to 2.27 Å and 2 Ge at 2.37 to 2.56 Å (of which 1 Co is now 2.54 Å away and 1 Ge is now 3.14 Å away), and lies 0.5 Å off the site.", "At a charge of −3 it or the atoms near it can rearrange, but the best such structure that was found misses being stable by 0.49 eV where it comes nearest: it has 2 Ge at 2.04 to 2.14 Å, where S had 2 Co at 2.24 to 2.27 Å and 2 Ge at 2.37 to 2.56 Å (of which 2 Co are now 2.82 to 2.85 Å away), and lies 0.7 Å off the site.", "The following capture's numbers are only for information, and aren't settled, since a carrier has a wide orbital, which so small a cell confines. At a charge of 0 the defect can capture a hole from the valence-band top, which frees 0.90 eV. The atoms then move, by 0.6 amu^½ Å in mass-weighted distance, and give 0.06 eV to phonons, so the emission peaks at 0.85 eV. Of that relaxation, 0.03 eV is the correction for the cell's size, mostly for the ions' polarisation beyond it. The motion and its forces are only those within the cell. They relax too little within the cell for the phonons' energy to be told from noise, but by a classical estimate the band is 0.13 eV wide at half its height at 300 K. As it came, that energy is 29 meV, for a Huang–Rhys factor of 1.9, which is only for information. The two states' parabolas cross 3.2 eV up, which is the classical barrier to capture without light. Any error in HSE06's gap passes into these energies.", "The spin isn't settled, since with no unpaired electrons the charge of −1 lies only about 0.09 eV higher than with two. This method has missed carriers that trap themselves on low-spin Co in its oxides, so it may miss one on Co here, and a level near a band edge may in truth be deeper. At a charge of −1 the extra electrons spread widely from each of the search's usual starting structures that settled in PBEsol, whose conduction band lies too low. So four distorted starting structures were relaxed again at a k-point where that band lies 0.08 eV higher. None gave a settled structure with those electrons localised in the gap. A DX centre isn't ruled out.", "With the Fermi level at the valence-band top, the formation energy is 4.36 eV at a charge of −2. By these runs that charge is never stable, and in a larger cell the defect may not keep it.", "The charge 0 is stable by only 0.06 eV, which is within this method's error, so it may not be stable at all. Each charge's spin was chosen at a k-point that splits degenerate levels, and in PBEsol unless another came close there, so a higher one may be the true one. Only the nearest neighbours are listed, so longer bonds may be left out. HSE06 may make the gap of a non-magnetic compound of Co far too wide, as it does pyrite's by over 1 eV, so levels may lie nearer one edge or both than is given. The edges' error also passes into the formation energies of charged states, and of those with a shallow or localised carrier.", "The remaining notes are on the crystal's structure and ground state.", "At its size, the gap in r²SCAN is typically 20 to 40% too narrow, by our tests, and can be under half the real one."]}, "run_times": {"this_property": ["Our DFT code, r²SCAN single point (32 atoms, 3×3×3 k-mesh): 19 s on 4 vCPUs (Intel Xeon 6975P-C).", "Our DFT code, HSE06 single point with band energies (32 atoms, 32 k-points, bands at 1 k-point): 2.2 min on 32 vCPUs (AMD EPYC).", "Our DFT code, HSE06 single point (32 atoms, 32 k-points): 4.6 min on 16 vCPUs (AMD EPYC).", "Our DFT code, r²SCAN single point with band energies (32 atoms, 54 k-points, bands at 4 k-points): 10 s on 16 vCPUs (AMD EPYC).", "Our DFT code, r²SCAN DFPT Γ-point phonons, permittivity and Born charges with their ground state (32 atoms, 54 k-points, further k-points of its own for the field's response): 10 s on one H100 GPU.", "pydefect, finite-size charge corrections, 26 runs: 2 to 3 s each on 4 vCPUs, summing to 59 s.", "Its runs, timed or not, include those on the perfect crystal, and any on an element, but not those behind its hull of competing phases."]}}